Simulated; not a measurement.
{"formula": "C3H3NO2S2", "space_group": "P2_1/c", "property": "spin–orbit splittings at the band edges", "method": {"name": "r²SCAN with spin–orbit coupling", "program": "dft", "known_error": "In our tests on 11 semiconductors with no atom heavier than tellurium, r²SCAN's split-off energies were typically 5% under the measured ones (in Carrier and Wei, arXiv:cond-mat/0403409), while its gaps are usually too narrow, and its spin splittings have had only one test against measurement (Sakano et al., arXiv:1205.3005)."}, "notes": ["The bands, and so the gap, were made self-consistent with spin–orbit coupling, with no atom moved.", "The crystal has an inversion, which with time reversal keeps every level twofold, so no band's spins are split.", "Coordinates of k are in the reciprocal axes of the conventional cell.", "The remaining notes are on the crystal's structure and ground state.", "In a crystal of molecules, the gap in r²SCAN+rVV10 was typically 35 to 45% narrower than by G₀W₀ in our tests."], "values": {"r²SCAN_gap_without_the_coupling_eV": 2.36, "r²SCAN_gap_with_the_coupling_eV": 2.36, "valence_top_at": "near k = (0.01, 0.03, −0.44)", "conduction_bottom_at": "near k = (0.39, 0, 0.11)", "valence_spin_splitting_meV": 0, "valence_spin_splitting_coefficient_α_eV_Å": 0, "conduction_spin_splitting_meV": 0, "conduction_spin_splitting_coefficient_α_eV_Å": 0}, "structure": {"cell": {"a": 3.782, "b": 17.906, "c": 7.887, "beta": 104.71}, "sites": [["C", "4e", -0.0062, 0.1099, 0.3519], ["C", "4e", 0.069, 0.5749, 0.3068], ["C", "4e", 0.118, 0.1703, 0.624], ["H", "4e", 0.0435, 0.6647, 0.7805], ["H", "4e", 0.0398, 0.021, 0.1704], ["H", "4e", 0.3505, 0.2072, 0.6725], ["O", "4e", 0.3292, 0.5798, 0.599], ["O", "4e", 0.4192, 0.6729, 0.4354], ["N", "4e", 0.2802, 0.6106, 0.4526], ["S", "4e", 0.1494, 0.6959, 0.0959], ["S", "4e", 0.2455, 0.0798, 0.5544]], "relaxed_in": "r²SCAN+rVV10", "starting_structure": "a measured one from the Crystallography Open Database"}, "ground_state": {"method": "r²SCAN+rVV10", "program": "dft", "energy_above_hull_meV_per_atom": 550, "magnetic_order": "none"}, "notes_on_the_results": {"notes": ["Without the coupling, neither edge is a threefold level that lies clear of the other bands, so no split-off energy is given.", "The remaining notes are on the crystal's structure and ground state.", "Its volume ends 7% smaller than in the measured structure from which it began. The calculation leaves out thermal and zero-point expansion."]}, "run_times": {"this_property": ["r²SCAN single point (44 atoms, 20 k-points): 22 s on 4 vCPUs (Intel Xeon).", "r²SCAN single point (44 atoms, 88 k-points): 13 s on 16 vCPUs (AMD EPYC).", "r²SCAN single point with band energies, 3 runs (44 atoms, 20 k-points): from 8 s (bands at 20 k-points) to 13 s (bands at 40 k-points) on 16 vCPUs (AMD EPYC), summing to 32 s.", "r²SCAN+SOC single point with band energies (44 atoms, 20 k-points, with a search for the band edges over many further k-points): 22 s on 16 vCPUs (AMD EPYC).", "Together these used 19 vCPU-minutes."]}}